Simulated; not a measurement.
{"formula": "MgMnIn4Se8", "space_group": "R3m", "property": "magnetic ground state among collinear orders", "method": {"name": "r²SCAN+rVV10", "program": "dft", "known_error": "On metals of V to Ni other than oxides and halides in our tests, it told rightly whether a magnet has a net moment or is an antiferromagnet in 82 of 96, made strong magnets' net moments 14% too large on average, and gave moments to 13 of 22 that have no magnetic order. Its competing phases and elements may have used any of our builds. Put on one zero, their energies agreed within 0.13 meV per atom in nine of ten, but about one magnetic run in fifty ended in another state."}, "notes": ["The moments are spins alone, and a site's is that within a sphere whose radius is about 0.4 of its atom's shortest bond.", "Plain r²SCAN's moments in the antiferromagnetic metals that we tested were about right where the measured ones are large, but 1 to 2 μB too high where those are about 2 μB or less. Plain r²SCAN also gives moments, small or large, to many metals that have no magnetic order."], "caution": "Some of these results are doubtful; see the notes after them.", "structure": {"cell": {"a": 7.992, "c": 19.365}, "sites": [["Mg", "3a", 0, 0, 0], ["Mn", "3a", 0, 0, 0.3754], ["In", "3a", 0, 0, 0.7613], ["In", "9b", 0.1622, 0.8378, 0.2149], ["Se", "3a", 0, 0, 0.1343], ["Se", "3a", 0, 0, 0.6241], ["Se", "9b", 0.1516, 0.8484, 0.4642], ["Se", "9b", 0.1771, 0.8229, 0.9624]], "relaxed_in": "r²SCAN+rVV10", "starting_structure": "a calculated one from the Alexandria database"}, "values": {"magnetic_order": "antiferromagnetic", "kind_of_order_is_decided_in_this_method": true, "net_moment_μB_per_formula_unit": 0.0, "site_moments_μB": {"Mn": [4.37, -4.37]}, "list_of_orders": [{"order": "the ground state's order (spins opposed in 2/3 of the Mn–Mn pairs at 7.93 Å)", "energy_meV_per_magnetic_atom": -12.6}, {"order": "spins opposed in 1/3 of the Mn–Mn pairs at 7.93 Å", "energy_meV_per_magnetic_atom": -8.4}, {"order": "spins opposed in all of the Mn–Mn pairs at 7.93 Å", "energy_meV_per_magnetic_atom": -4.3}, {"order": "parallel spins", "energy_meV_per_magnetic_atom": 0}]}, "ground_state": {"method": "r²SCAN+rVV10", "program": "dft", "energy_above_hull_meV_per_atom": 15}, "notes_on_the_results": {"notes": ["By their coarse meshes of k-points, the list's energies can be several meV off.", "Spins are opposed in 2/3 of the Mn–Mn pairs at 7.93 Å and in 2/3 at 7.99 Å. The spins form alternating (012) layers, 5.6 Å apart. With its spins parallel, the net moment is 4.99 μB per formula unit, which counts the spin outside the spheres too.", "This is the lowest state found from four collinear starts. The list's distances and energies, per Mn, are from rougher runs with fewer k-points, on the structure relaxed from parallel spins. With the full k-points, and relaxed only where that promised a gain, this state lies 12.5 meV per Mn below parallel spins. Relaxing this order promised next to no gain, so its structure is the one to which the parallel start relaxed.", "The ground state's bands, in r²SCAN+rVV10, touch or overlap only slightly, and that functional can close a real gap."]}}